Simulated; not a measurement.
{"formula": "YBi3O6", "space_group": "R-3", "property": "infrared spectrum", "method": {"name": "r²SCAN, from the harmonic vibrations at Γ and the Born charges", "program": "dft", "known_error": "In our tests of r²SCAN on 200 measured infrared and Raman lines of 41 crystals, half of the frequencies were within 1.6% and nine in ten within 7%, soft ones worst, but no intensity was compared with a measurement."}, "notes": ["By symmetry, the optical modes are 9Ag + 9Eg, seen in Raman spectra alone; and 10Au + 10Eu, seen in infrared spectra alone.", "Only a few kinds of bond are examined in naming a mode's motion, so it may also stretch others.", "The lines are at their harmonic, transverse frequencies. Stability away from Γ wasn't calculated. Intensities are areas, averaged over directions and for a mole of the formula as it's written. A relative one has the largest as 100, and is null where symmetry forbids the line. Brackets give the direction of the field that is absorbed. Only the main shares of the kinetic energy are given.", "The values leave out spin–orbit coupling.", "The remaining notes are on the crystal's structure and ground state.", "With spin–orbit coupling a gap in r²SCAN is usually too narrow, so it needn't be nearer the real one than the gap without."], "values": {"infrared_active_lines": 20, "strongest_line_cm-1": 270, "its_intensity_km_per_mol": 2613, "total_intensity_km_per_mol": 9888, "highest_polar_longitudinal_frequency_cm-1": 630, "lines": [{"frequency_cm-1": 44, "symmetry": "Au (∥ c)", "relative_intensity": 1, "raman_active": false, "kinetic_energy": "Bi 92%"}, {"frequency_cm-1": 44, "symmetry": "Eu (⊥ c)", "relative_intensity": 2, "raman_active": false, "kinetic_energy": "Bi 78%"}, {"frequency_cm-1": 65, "symmetry": "Eg", "relative_intensity": null, "raman_active": true, "kinetic_energy": "Bi 94%"}, {"frequency_cm-1": 75, "symmetry": "Ag", "relative_intensity": null, "raman_active": true, "kinetic_energy": "Bi 99%"}, {"frequency_cm-1": 76, "symmetry": "Eu (⊥ c)", "relative_intensity": 8, "raman_active": false, "kinetic_energy": "Bi 76%"}, {"frequency_cm-1": 77, "symmetry": "Au (∥ c)", "relative_intensity": 0, "raman_active": false, "kinetic_energy": "Bi 72%, O 15%"}, {"frequency_cm-1": 98, "symmetry": "Ag", "relative_intensity": null, "raman_active": true, "kinetic_energy": "Bi 96%"}, {"frequency_cm-1": 105, "symmetry": "Eg", "relative_intensity": null, "raman_active": true, "kinetic_energy": "Bi 94%"}, {"frequency_cm-1": 114, "symmetry": "Eu (⊥ c)", "relative_intensity": 63, "raman_active": false, "kinetic_energy": "O 62%, Bi 20%, Y 18%"}, {"frequency_cm-1": 122, "symmetry": "Ag", "relative_intensity": null, "raman_active": true, "kinetic_energy": "Bi 85%"}, {"frequency_cm-1": 132, "symmetry": "Eg", "relative_intensity": null, "raman_active": true, "kinetic_energy": "Bi 83%, O 17%"}, {"frequency_cm-1": 138, "symmetry": "Au (∥ c)", "relative_intensity": 5, "raman_active": false, "kinetic_energy": "O 77%, Y 18%"}, {"frequency_cm-1": 160, "symmetry": "Eu (⊥ c)", "relative_intensity": 14, "raman_active": false, "kinetic_energy": "O 48%, Y 34%, Bi 17%"}, {"frequency_cm-1": 183, "symmetry": "Eg", "relative_intensity": null, "raman_active": true, "kinetic_energy": "O 85%, Bi 15%"}, {"frequency_cm-1": 184, "symmetry": "Ag", "relative_intensity": null, "raman_active": true, "kinetic_energy": "O 95%"}, {"frequency_cm-1": 191, "symmetry": "Au (∥ c)", "relative_intensity": 2, "raman_active": false, "kinetic_energy": "Y 81%, Bi 16%"}, {"frequency_cm-1": 191, "symmetry": "Eu (⊥ c)", "relative_intensity": 12, "raman_active": false, "kinetic_energy": "Y 46%, O 38%, Bi 16%"}, {"frequency_cm-1": 219, "symmetry": "Au (∥ c)", "relative_intensity": 6, "raman_active": false, "kinetic_energy": "O 77%, Bi 18%"}, {"frequency_cm-1": 230, "symmetry": "Eg", "relative_intensity": null, "raman_active": true, "kinetic_energy": "O 99%"}, {"frequency_cm-1": 235, "symmetry": "Au (∥ c)", "relative_intensity": 21, "raman_active": false, "kinetic_energy": "Y 52%, O 40%"}, {"frequency_cm-1": 236, "symmetry": "Eu (⊥ c)", "relative_intensity": 12, "raman_active": false, "kinetic_energy": "O 74%, Y 25%"}, {"frequency_cm-1": 261, "symmetry": "Ag", "relative_intensity": null, "raman_active": true, "kinetic_energy": "O 93%", "motion": "stretches Bi–O"}, {"frequency_cm-1": 270, "symmetry": "Eu (⊥ c)", "relative_intensity": 100, "raman_active": false, "kinetic_energy": "O 69%, Y 23%"}, {"frequency_cm-1": 288, "symmetry": "Eg", "relative_intensity": null, "raman_active": true, "kinetic_energy": "O 94%", "motion": "stretches Bi–O"}, {"frequency_cm-1": 292, "symmetry": "Ag", "relative_intensity": null, "raman_active": true, "kinetic_energy": "O 95%"}, {"frequency_cm-1": 333, "symmetry": "Eu (⊥ c)", "relative_intensity": 27, "raman_active": false, "kinetic_energy": "O 86%", "motion": "stretches Y–O and Bi–O"}, {"frequency_cm-1": 340, "symmetry": "Au (∥ c)", "relative_intensity": 15, "raman_active": false, "kinetic_energy": "O 93%", "motion": "stretches Bi–O and Y–O"}, {"frequency_cm-1": 352, "symmetry": "Au (∥ c)", "relative_intensity": 0, "raman_active": false, "kinetic_energy": "O 91%", "motion": "stretches Bi–O"}, {"frequency_cm-1": 357, "symmetry": "Eg", "relative_intensity": null, "raman_active": true, "kinetic_energy": "O 99%", "motion": "stretches Y–O"}, {"frequency_cm-1": 365, "symmetry": "Ag", "relative_intensity": null, "raman_active": true, "kinetic_energy": "O 100%", "motion": "stretches Bi–O"}, {"frequency_cm-1": 399, "symmetry": "Au (∥ c)", "relative_intensity": 4, "raman_active": false, "kinetic_energy": "O 96%"}, {"frequency_cm-1": 406, "symmetry": "Eu (⊥ c)", "relative_intensity": 2, "raman_active": false, "kinetic_energy": "O 96%", "motion": "stretches Bi–O and Y–O"}, {"frequency_cm-1": 446, "symmetry": "Eg", "relative_intensity": null, "raman_active": true, "kinetic_energy": "O 96%", "motion": "stretches Bi–O"}, {"frequency_cm-1": 498, "symmetry": "Au (∥ c)", "relative_intensity": 68, "raman_active": false, "kinetic_energy": "O 94%", "motion": "stretches Bi–O and Y–O"}, {"frequency_cm-1": 502, "symmetry": "Ag", "relative_intensity": null, "raman_active": true, "kinetic_energy": "O 99%", "motion": "stretches Y–O"}, {"frequency_cm-1": 554, "symmetry": "Eu (⊥ c)", "relative_intensity": 15, "raman_active": false, "kinetic_energy": "O 96%", "motion": "stretches Bi–O"}, {"frequency_cm-1": 559, "symmetry": "Eg", "relative_intensity": null, "raman_active": true, "kinetic_energy": "O 98%", "motion": "stretches Bi–O and Y–O"}, {"frequency_cm-1": 623, "symmetry": "Ag", "relative_intensity": null, "raman_active": true, "kinetic_energy": "O 98%", "motion": "stretches Bi–O and Y–O"}]}, "structure": {"cell": {"a": 10.379, "c": 11.126}, "sites": [["Y", "3a", 0, 0, 0], ["Y", "3b", 0, 0, 0.5], ["Bi", "18f", 0.0496, 0.2561, 0.2078], ["O", "18f", 0.0212, 0.1739, 0.8649], ["O", "18f", 0.0517, 0.2044, 0.3917]], "relaxed_in": "r²SCAN", "starting_structure": "a calculated one from the Materials Project"}, "ground_state": {"method": "r²SCAN", "program": "dft", "energy_above_hull_meV_per_atom": 88, "magnetic_order": "none"}, "notes_on_the_results": {"notes": ["The Born charges, as means over directions and each element's atoms, are 4.04 for Y, 3.99 for Bi and −2.67 for O. A line's dipole needn't follow from the mean Born charges, since their principal values run from 3.01 to 5.48 for Y, from 3.13 to 4.78 for Bi and from −3.82 to −1.48 for O.", "The remaining notes are on the crystal's structure and ground state.", "Without spin–orbit coupling, a wide gap in r²SCAN of an oxide of Bi is typically within about 10% of the measured edge of absorption."]}, "run_times": {"this_property": ["r²SCAN DFPT Γ-point phonons, permittivity and Born charges with their ground state (20 atoms, 54 k-points, further k-points of its own for the field's response): 5 s on one H100 GPU."]}}